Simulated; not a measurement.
{"formula": "TmAcWO6", "space_group": "P312", "property": "point defect", "of": {"defect": "Mn on W's site"}, "method": {"name": "r²SCAN supercell at one k-point, searched from several starting structures in PBEsol, relaxed in VASP, given its energies by single points in our DFT code, corrected for its size, and set against HSE06's band edges", "program": "VASP 6.6.1 for the supercells' structures, with our DFT code for their energies, our DFT code for the band edges and the permittivity, and pydefect 0.10.1 for the correction", "known_error": "Twenty-nine levels of Ti to Cu, nearly all in tetrahedral semiconductors, were 0.2 eV from measured ones on average, but both in gaps of over 3.5 eV were 0.8 too high; formation energies were 0.5 eV off for Schottky and Frenkel pairs, nearly all in halides, and a like calculation of neutral oxygen vacancies was 0.8 eV off. All those tests but the oxygen vacancies' had VASP's energies for the supercells, and not our DFT code's. The cells weren't relaxed again in our DFT code, which would usually change the energies only slightly. A capture's relaxation and emission peak are more sensitive to that."}, "notes": ["Charges from +2 to −3 were calculated, in a supercell of 54 atoms whose images lie 9.5 Å apart. There, at one mean-value k-point, away from Γ, VASP relaxed 33 defect structures with PBEsol, and then, with r²SCAN, the best at each charge that the defect held. A relaxation stops, often at its first step in the second functional, once it is predicted to gain under 4 meV more in the first or 8 meV in the second, and that gain is counted. One that runs out of steps may have up to 50 meV left. The size correction (after Kumagai and Oba) uses a static permittivity of 22 to 23 by axis.", "The remaining notes are on the crystal's structure and ground state.", "Tm is calculated as trivalent, with its 4f electrons held in the core, so their moment and levels are left out. Its PAW file is pslibrary's, regenerated with an added f projector that was set by agreement with VASP.", "Tm's empty 4f level may really lie below the conduction band, and narrow the gap.", "The gap in r²SCAN is usually too narrow, unless a real 4f level lies inside it.", "The ground state's values with spin–orbit coupling are our DFT code's without it, plus the changes that VASP finds in r²SCAN, since our DFT code can't add it with our PAW files that hold 4f electrons in the core."], "caution": "Some of these results are doubtful; see the notes after them.", "values": {"host_band_gap_eV": 4.68, "stable_charges": [2, 1, 0, -1, -2, -3], "transition_levels": [{"charges": "+2/+1", "above_valence_band_eV": 0.51, "below_conduction_band_eV": 4.16}, {"charges": "+1/0", "above_valence_band_eV": 1.07, "below_conduction_band_eV": 3.61}, {"charges": "0/-1", "above_valence_band_eV": 1.42, "below_conduction_band_eV": 3.26}, {"charges": "-1/-2", "above_valence_band_eV": 1.49, "below_conduction_band_eV": 3.19}, {"charges": "-2/-3", "above_valence_band_eV": 4.29, "below_conduction_band_eV": 0.39}], "formation_energy_with_fermi_level_at_valence_band_top_eV": {"+2": 1.68, "+1": 2.19, "0": 3.26, "-1": 4.68, "-2": 6.17, "-3": 10.46}, "formation_energy_with_fermi_level_in_mid_gap_eV": 1.49, "growth_for_these_energies": {"favours_the_defect": "most", "chemical_potentials_from_elements_at_0_K_eV": {"Mn": -4.31, "W": -7.17}, "in_equilibrium_with": ["the phases into which the crystal would decompose, in its place", "O₂ gas at 1000 K and 1 bar", "solid Ac₂WO₆ (structure by analogy)", "solid Ac₂W₂O₉ (structure by analogy)", "solid Tm₆WO₁₂ from the Materials Project", "solid Tm₂Mn₂O₇ from the Materials Project"]}, "unpaired_electrons": {"+2": null, "+1": 4, "0": null, "-1": null, "-2": 3, "-3": null}, "capture_of_a_carrier": {"charge_before": -1, "captures": "electron", "zero_phonon_line_eV": 3.19, "relaxation_energy_eV": 0.77, "mean_phonon_energy_meV": 71, "huang_rhys_factor": null, "classical_barrier_to_nonradiative_capture_eV": null, "emission_peak_if_radiative_eV": 2.42, "emission_width_at_300_K_eV": 0.59}}, "structure": {"cell": {"a": 5.498, "c": 5.224}, "sites": [["Tm", "1a", 0, 0, 0], ["Ac", "1d", "1/3", "2/3", 0.5], ["W", "1e", "2/3", "1/3", 0], ["O", "6l", 0.3692, 0.0546, 0.7906]], "relaxed_in": "r²SCAN", "starting_structure": "a calculated one from the Alexandria database"}, "ground_state": {"method": "r²SCAN", "program": "our DFT code", "energy_above_hull_meV_per_atom": 65, "magnetic_order_without_4f_moments": "none"}, "notes_on_the_results": {"notes": ["Aligned by the mean electrostatic potential, HSE06's valence-band top lies 0.70 eV below r²SCAN's, and its conduction-band bottom 0.42 eV above r²SCAN's, whose gap is 3.56 eV with the supercell's settings. These values leave out spin–orbit coupling, which narrows the ground state's gap by 0.13 eV. The 4f electrons of Tm are held in the core, so any band edge, level or trapping that they would bring is left out. Unless it is said below, a deep level stays put while those edges move, so its depth changes by that edge's shift.", "The formation energies and levels are from single points in our DFT code with r²SCAN, at the same k-point, on the structures that VASP relaxed: the perfect cell's and the defect's at charges of +2, +1, 0, −1, −2 and −3. The elements' energies are our DFT code's too, as the chemical potentials are. The structures, the spins, the orbitals that decide which states count and the relaxation that follows a capture are VASP's. So are r²SCAN's own gap and band edges above, and the energy by which the perfect crystal traps a carrier, which therefore compares only roughly with the energies here. Our DFT code holds the 4f electrons of Tm in the core too, with an f projector that was set by agreement with VASP.", "At a charge of +1, with four unpaired electrons and 50% of the atoms' spin on one Mn, it has 6 O at 1.75 to 1.93 Å, where W had 6 O at 1.93 Å. At a charge of 0, with five unpaired electrons and 58% of the atoms' spin on one Mn, it has 6 O at 1.87 to 1.94 Å, where W had 6 O at 1.93 Å. At a charge of +2, with three unpaired electrons and 74% of the atoms' spin on one Mn and two O, it has 6 O at 1.67 to 2.04 Å, where W had 6 O at 1.93 Å, and lies 0.3 Å off the site. At a charge of −1, with two unpaired electrons and 90% of the atoms' spin on one Mn, it has 6 O at 1.87 to 1.91 Å, where W had 6 O at 1.93 Å. At a charge of −2, with three unpaired electrons and 98% of the atoms' spin on one Mn, it has 6 O at 1.93 Å, where W had 6 O at 1.93 Å.", "These energies put the crystal 65 meV per atom above its competing phases of other formulas, so it is taken as level with them, which narrows the chemical potentials' range or fixes them.", "At a charge of −1 the defect can capture an electron from the conduction-band bottom, which frees 3.19 eV. The atoms then move, by 1.9 amu^½ Å in mass-weighted distance, and give 0.77 eV to phonons, so the emission peaks at 2.42 eV. Of that relaxation, 0.38 eV is the correction for the cell's size, mostly for the ions' polarisation beyond it. The motion and its forces are only those within the cell. By the forces that set off that motion, the phonons' mean energy is 71 meV. That makes the band 0.55 eV wide at half its height in the cold, and 0.59 eV at 300 K. The classical barrier to capture and the Huang–Rhys factor are too sensitive to the small forces that were left on the initial structure to be given. Any error in HSE06's gap passes into these energies. Stiff modes rule the phonons' mean energy, so a Huang–Rhys factor made from it would be a lower bound. This isn't the light of a transition within Mn's own d or f shells, which wasn't calculated. The electron is taken from its band's edge, though by this method it first traps itself in this crystal, by 0.66 eV, which would lower the zero-phonon line by as much. In our tests in GaN, this method's emission peaks were 0.15 to 0.9 eV too low.", "Where Mn has a partly filled d or f shell, its levels are less sure, since r²SCAN misplaces such a shell. The spin isn't settled, since with five unpaired electrons the charge of +2 lies only about 0.06 eV higher than with three; and with three unpaired electrons the charge of 0 lies only about 0.08 eV higher than with five; and with four unpaired electrons the charge of −1 lies only about 0.08 eV higher than with two. At a charge of −3 a state with two unpaired electrons lay lowest in PBEsol, but had some of its charge in a band. So the one that was kept, with four unpaired electrons, may be an excited state, and that charge more stable than it seems.", "O₂ is taken as no richer than at 1000 K and 1 bar, and all else is at 0 K. With the Fermi level less than 1.59 eV below the conduction-band bottom its energy is below zero, so it would form until it had pushed the Fermi level back. No growth is in equilibrium with so unstable a crystal. Its own atoms' chemical potentials are on average 0.07 eV higher than those that are used, and one element's may be many times that, which would shift the formation energies, but not the levels.", "The level (+2/+1) lies inside r²SCAN's own valence band, and would leave the gap if it moved with that edge to HSE06's. The level (−2/−3) lies inside r²SCAN's own conduction band, and would leave the gap if it moved with that edge to HSE06's. By this method, the last hole at a charge of +2 is bound hardly more deeply, if at all, than one that traps itself in the perfect crystal, which gains 0.78 eV with its self-interaction avoided. So it may belong or pass to the host, and that charge may not be stable. By this method, the last electron at a charge of −3 is bound hardly more deeply, if at all, than one that traps itself in the perfect crystal, which gains 0.66 eV with its self-interaction avoided. So it may belong or pass to the host, and that charge may not be stable. The charge −1 is stable by only 0.04 eV, which is within this method's error, so it may not be stable at all. Its structure at a charge of −3 isn't described here, and may differ by bonds that are broken or made. Only the nearest neighbours are listed, so longer bonds may be left out. In such a compound of W, HSE06's gap may be too wide as well as too narrow, and the levels' depths err with it. The edges' error also passes into the formation energies of charged states, and of those with a shallow or localised carrier."]}, "run_times": {"this_property": ["Our DFT code, r²SCAN single point (9 atoms, 81 k-points): 8 s on 4 vCPUs (Intel Xeon).", "Our DFT code, r²SCAN single point, 7 runs (54 atoms, 1 k-point): from 13 s to 1.7 min (spin-polarised, charged cell) on 16 vCPUs (Intel Xeon), summing to 8.1 min.", "Our DFT code, HSE06 single point with band energies (9 atoms, 4×4×4 k-mesh, bands at 1 k-point): 1.9 min on 16 vCPUs (Intel Xeon).", "Our DFT code, r²SCAN single point with band energies (9 atoms, 150 k-points, bands at 4 k-points): 15 s on 4 vCPUs (Intel Xeon).", "Our DFT code, r²SCAN DFPT Γ-point phonons, permittivity and Born charges with their ground state (9 atoms, 81 k-points, 160-point k-mesh for the field's response in a reduced basis, 432-point k-mesh for the sum of the electric susceptibility): 3.6 min on 16 vCPUs (Intel Xeon).", "pydefect, finite-size charge corrections, 42 runs: 2 to 3 s each on 4 vCPUs, summing to 1.9 min.", "Its runs, timed or not, include those on the perfect crystal, and any on an element, but not those behind its hull of competing phases."]}}